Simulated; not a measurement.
{"formula": "HoFe4Al8", "space_group": "I4/mmm", "property": "plasma frequency and Fermi velocity", "method": {"name": "r²SCAN", "program": "Our DFT code and BoltzTraP2 26.3.1", "known_error": "In our tests on 28 metals, its plasma frequencies missed the measured ones by 13% in the median and were mostly too high, most of all in the magnets Fe and FeSn, at 1.7 and 2.6 times the measured."}, "notes": ["BoltzTraP2 interpolated the bands from 285 irreducible k-points. The sums over the Fermi surface are at 300 K, without spin–orbit coupling. The plasma frequency is Drude's, unscreened. All electrons are taken to have one mean free path λ, which isn't calculated. Correlations that make electrons heavier are left out.", "These are the figures of the magnetic order that is given, and can change much with that order.", "The remaining notes are on the crystal's structure and ground state.", "Ho is calculated as trivalent, with its 4f electrons held in the core, so their moment and levels are left out. Its PAW file is pslibrary's, regenerated with an added f projector that was set by agreement with VASP.", "r²SCAN can give a metal moments that are too large, or that the real one lacks, and can choose the wrong order."], "structure": {"cell": {"a": 8.696, "c": 4.993}, "sites": [["Ho", "2a", 0, 0, 0], ["Fe", "8f", 0.25, 0.25, 0.25], ["Al", "8i", 0.3411, 0, 0], ["Al", "8j", 0.2781, 0.5, 0]], "relaxed_in": "r²SCAN", "starting_structure": "a calculated one from the Materials Project"}, "values": {"plasma_frequency_eV": 3.96, "rms_fermi_velocity_1e5_m_per_s": 4.36, "resistivity_times_mean_free_path_1e-16_ohm_m2": 15.4, "lowest_plasma_frequency_eV": 3.03, "highest_plasma_frequency_eV": 4.36, "resistivity_times_mean_free_path_along_best_axis_1e-16_ohm_m2": 12.8, "resistivity_times_mean_free_path_along_worst_axis_1e-16_ohm_m2": 26.3, "spin_polarisation_of_current_percent": 17}, "ground_state": {"method": "r²SCAN", "program": "our DFT code", "energy_above_hull_meV_per_atom": 0, "magnetic_order_without_4f_moments": "ferromagnetic"}, "notes_on_the_results": {"notes": ["The plasma frequency is 4.36 eV in the ab plane and 3.03 along c, with a root mean square of 3.96.", "The resistivity times λ is 12.8 × 10⁻¹⁶ Ω m² in the ab plane and 26.3 along c, with a harmonic mean of 15.4.", "The mean plasma frequency is 3.03 eV for the majority spin and 2.55 eV for the minority spin, which add in squares. In these sums the two spins have 0.13 and 0.33 states per eV and atom, with root-mean-square velocities of 6.17 and 3.33 × 10⁵ m/s. With one relaxation time, the current's spin polarisation is 17%, in favour of the majority spin."]}, "run_times": {"this_property": ["Our DFT code, r²SCAN single point with band energies, 5 runs (13 atoms, 500 k-points, spin-polarised): from 14 s (bands at 51 k-points) to 33 s (bands at 320 k-points) on 16 vCPUs (AMD EPYC), summing to 2.0 min.", "BoltzTraP2, band interpolation and Boltzmann transport, 3 runs (13 atoms): from 10 s (12 bands, 51 irreducible k-points) to 14 s (13 bands, 285 irreducible k-points) on 4 vCPUs (Intel Xeon), summing to 36 s.", "Together these used 35 vCPU-minutes."]}}